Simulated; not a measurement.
{"subject": "Diffusion of one In adatom at a close-packed step of W(110)", "series": ["Adatoms at a close-packed step of W(110), in which the adatom changes", "In adatoms at a close-packed step of metals' bcc (110) faces, in which the substrate's metal changes"], "substrate": "The cell has W₈₀ and one adatom, in 10.95 × 11.83 Å at 90°, and is 24.8 Å high. It was cut from the bcc crystal (a = 3.162 Å in r²SCAN+rVV10), with close-packed rows along x, and its lowest 40 atoms are held. The slab is the vicinal (5 4 1) face, whose straight steps have no kinks and lie only four or five rows apart. The clean slab was relaxed in each semilocal method, also from one random shake, which found nothing lower by over 0.02 eV. No other reconstruction was tried, whatever the real face does.", "method": {"r²SCAN+rVV10": "Plane-wave PAW in the DFT code, with a cutoff of 450 eV (the middle of a smooth one), 3 × 3 k-points centred on Γ, Gaussian smearing of 0.15 eV extrapolated to zero, and a dipole correction. Sites and saddles were run without spin, unless a test of each found a lower magnetic state. Each site and saddle is converged to 0.03 eV/Å on DFT's own forces, and each saddle's DFT curvature along its path is negative or nearly zero, unless a doubt says otherwise. Forces had an SCF tolerance of 1e-6 eV an atom, which is looser than the default. Each energy had the default, and the program's search for lower electronic states. In a magnetic slab that search keeps the order of the slab's moments.", "PBEsol": "Converged in the same way at its own lattice constant (-0.2%), with a cutoff of 420 eV. Its points began at r²SCAN+rVV10's, and it had no search of its own for other sites or paths.", "RPBE": "Converged in the same way at its own lattice constant (+1.1%), with a cutoff of 420 eV. Its points began at r²SCAN+rVV10's, and it had no search of its own for other sites or paths.", "search": "The learned potential PET-MAD-S v1.6.0, corrected to this case's 30 r²SCAN+rVV10 points, proposed the structures. From 26 unlike places it found 4 sites and traced 5 paths between sites, and 2 exchanges with one surface atom, of which DFT followed the lowest if it came within about 0.6 eV of the hops. Every energy here is DFT's, but which sites a saddle joins, and the stability of each point in other directions, rest on that corrected potential. An exchange that DFT didn't follow can still end far below the adatom's lowest site.", "left_out": "The energies have no zero-point or thermal part, and no spin–orbit coupling. The cell is neutral, and the surface has no defects but those named."}, "known_errors": ["Against 5 measured barriers along steps, r²SCAN+rVV10's median error is 35% (0.27 eV), and against 10 measured Ehrlich–Schwoebel barriers it is 0.15 eV (120% of their mean size), with 0.68 eV the worst. PBEsol's are 39% and 136%, and RPBE's 30% and 98%. Always guessing the median measured value would err by 18% and 0.05 eV (44%), so both miss our marks. It was noticed afterwards that one measured descent probably counts from a trap at the step's brink. Counted so, r²SCAN+rVV10's median error falls to 0.10 eV (85%), which still misses. Real steps have kinks, at which descent can be easier. On flat faces, mostly of metals, r²SCAN+rVV10's barriers have a median error of 26% against 87 measurements, which misses our mark of 20%.", "Against 26 measured adsorption energies of metal atoms, nearly all on metals, r²SCAN+rVV10's median error is 26% (0.53 eV; always guessing the measured median gives 15%), and it binds too strongly in 21. That misses our mark of 10%.", "A harder search from other starts, begun on another potential, was made for 7 random cases of this sort (1 slower one had not ended, and may do worse). It changed none of 27 barriers by over 0.03 eV, and 1 more had a value in only one of the searches. Rearranged structures are only met by chance, and it met one over 0.1 eV below the usual search's lowest in none of those cases.", "In 4 random cases at steps, one more layer with a finer k-mesh and more vacuum changed barriers by a mean of 0.02 eV (4% of their mean size) and at most 0.05 eV, and adsorption energies by a mean of 0.01 eV (1% or less of their mean size) and at most 0.01 eV. It changed one case's Ehrlich–Schwoebel barriers by more, from +0.09 to -0.06 eV by a hop, and from -0.07 to -0.16 by exchange. Wider terraces weren't tried. "], "meanings": "An adsorption energy is from the clean slab and the free atom, and is negative where the atom binds. The terrace's hop runs along the step, between the first and second rows behind the edge's own. A barrier for descending counts from the lowest site at the brink, or from the terrace's if the brink has none. An Ehrlich–Schwoebel barrier is the descent's saddle less that of the terrace's hop. In an exchange the adatom takes the place of an atom of the edge, and pushes it out to the step's foot. Exchange on the terrace and along the foot isn't covered, though on some (100) faces it is the terrace's easier move.", "doubts": ["Some of these results are doubtful; see the notes after them."], "energies_eV": {"barrier for hopping on the terrace": {"r²SCAN+rVV10": 0.284, "PBEsol": 0.265, "RPBE": 0.166}, "barrier for hopping along the step's foot": {"r²SCAN+rVV10": 0.288, "PBEsol": 0.277, "RPBE": 0.205}, "barrier for descending by a hop": {"r²SCAN+rVV10": 0.508, "PBEsol": 0.51, "RPBE": 0.346}, "Ehrlich–Schwoebel barrier, by a hop": {"r²SCAN+rVV10": 0.285, "PBEsol": 0.303, "RPBE": 0.217}, "energy at the step's foot, from the terrace": {"r²SCAN+rVV10": -0.74, "PBEsol": -0.714, "RPBE": -0.545}, "adsorption energy at the step's foot": {"r²SCAN+rVV10": -4.06, "PBEsol": -4.039, "RPBE": -3.09}}, "agreement_between_methods": ["The barrier for hopping along the step's foot spans 0.083 eV among these 3 methods, or 32% of their mean size.", "The adsorption energy at the step's foot spans 0.970 eV among these 3 methods, or 26% of their mean size.", "They agree on the sign of each energy that more than one of them gives."], "rates_per_second": {"about": "At 25, 100, 250 and 400 °C, for crossing one copy of that saddle from the site that its barrier counts from, by transition-state theory with no tunnelling or recrossing. Every method takes r²SCAN+rVV10's prefactors, which treat the adatom alone, on a held slab, as a quantum harmonic oscillator. The prefactors haven't been checked against measurements, and an error of 0.1 eV in a barrier changes a rate 49-fold at 25 °C and 5.6-fold at 400 °C.", "hopping on the terrace": {"prefactor": "2.4e12, 2.4e12, 2.4e12, 2.4e12 (from vibrations of 1.3, 2.4 and 3.6 THz at the site, and 1.5 and 3.0 THz across the saddle)", "note": "The barrier is under 3 kT from 400 °C in RPBE. The motion is then no longer by separate hops, and the rate is only a scale.", "r²SCAN+rVV10": "3.8e7, 3.5e8, 4.4e9, 1.8e10", "PBEsol": "8.0e7, 6.3e8, 6.7e9, 2.5e10", "RPBE": "3.8e9, 1.4e10, 6.0e10, 1.4e11", "fastest_over_slowest": "99, 39, 14, 7.6"}, "hopping along the step's foot": {"prefactor": "1.9e12, 1.9e12, 1.9e12, 1.9e12 (from vibrations of 1.7, 3.2 and 3.6 THz at the site, and 3.0 and 3.5 THz across the saddle)", "r²SCAN+rVV10": "2.6e7, 2.5e8, 3.2e9, 1.3e10", "PBEsol": "4.0e7, 3.5e8, 4.1e9, 1.6e10", "RPBE": "6.6e8, 3.3e9, 2.0e10, 5.6e10", "fastest_over_slowest": "25, 13, 6.3, 4.2"}, "descending by a hop": {"prefactor": "2.4e12, 2.4e12, 2.4e12, 2.4e12 (from vibrations of 1.2, 2.2 and 3.6 THz at the site, and 1.2 and 3.1 THz across the saddle)", "r²SCAN+rVV10": "6.2e3, 3.3e5, 3.0e7, 3.7e8", "PBEsol": "5.7e3, 3.1e5, 2.9e7, 3.6e8", "RPBE": "3.4e6, 5.0e7, 1.1e9, 6.1e9", "fastest_over_slowest": "5.9e2, 1.6e2, 38, 17"}}, "sites_and_saddles_in_r²SCAN+rVV10": {"terrace site": {"nearest_neighbours_A": "2 W at 2.79, 2 W at 3.15", "distance_beyond_the_edge's_row_A": -3.75, "height_over_the_edge's_row_A": 2.34, "most_displaced_atom_of_the_slab": "W, by 0.07 Å", "adatom's_Bader_charge_e": 0.1, "adatom's_Hirshfeld_moment_muB": 0.0, "change_in_the_work_function_eV": -0.19, "atoms_around_the_adatom_A": "In 0.00 0.00 0.00; W 0.93 0.89 -2.47; W -0.92 -1.71 -2.01; W 1.85 -1.63 -1.95; W -1.84 0.85 -2.41; W -0.02 -0.84 -4.34; W 0.06 -4.15 -1.59"}, "saddle on the terrace": {"energy_over_the_terrace_site_eV": 0.284, "nearest_neighbours_A": "1 W at 2.83, 1 W at 2.87", "distance_beyond_the_edge's_row_A": -3.78, "height_over_the_edge's_row_A": 2.57, "most_displaced_atom_of_the_slab": "W, by 0.04 Å", "adatom's_Bader_charge_e": 0.2, "adatom's_Hirshfeld_moment_muB": 0.0, "change_in_the_work_function_eV": -0.2, "adatom's_rough_share_of_the_motion_along_the_path": 0.99, "atoms_around_the_adatom_A": "In 0.00 0.00 0.00; W -0.48 0.81 -2.67; W 0.50 -1.76 -2.21; W 2.27 0.76 -2.67; W -2.25 -1.71 -2.21; W -3.20 0.79 -2.67; W 3.22 -1.73 -2.21"}, "site at the brink": {"energy_over_the_terrace_site_eV": 0.062, "nearest_neighbours_A": "1 W at 2.80, 1 W at 2.82, 1 W at 3.09, 1 W at 3.25", "distance_beyond_the_edge's_row_A": -1.22, "height_over_the_edge's_row_A": 2.34, "most_displaced_atom_of_the_slab": "W, by 0.07 Å", "adatom's_Bader_charge_e": 0.11, "adatom's_Hirshfeld_moment_muB": 0.0, "change_in_the_work_function_eV": -0.16, "atoms_around_the_adatom_A": "In 0.00 0.00 0.00; W -0.80 -1.70 -2.07; W 1.05 0.87 -2.47; W -1.71 0.84 -2.43; W 1.95 -1.62 -2.04; W -3.52 -1.64 -2.06; W 0.05 -0.89 -4.33"}, "saddle of the descent by a hop": {"energy_over_the_terrace_site_eV": 0.569, "nearest_neighbours_A": "1 W at 2.87, 1 W at 2.89", "distance_beyond_the_edge's_row_A": 1.09, "height_over_the_edge's_row_A": 2.3, "most_displaced_atom_of_the_slab": "W, by 0.03 Å", "adatom's_Bader_charge_e": 0.2, "adatom's_Hirshfeld_moment_muB": 0.04, "cell's_moment_muB": 0.1, "change_in_the_work_function_eV": -0.19, "adatom's_rough_share_of_the_motion_along_the_path": 1.0, "atoms_around_the_adatom_A": "In 0.00 0.00 0.00; W 1.36 0.63 -2.45; W -1.38 0.64 -2.46; W 0.39 3.11 -2.87; W 0.33 -1.19 -4.19; W 4.07 0.62 -2.44"}, "site at the step's foot": {"energy_over_the_terrace_site_eV": -0.74, "nearest_neighbours_A": "2 W at 2.86, 1 W at 2.87, 1 W at 3.19, 1 W at 3.24, 1 W at 3.26", "distance_beyond_the_edge's_row_A": 2.71, "height_over_the_edge's_row_A": 0.25, "most_displaced_atom_of_the_slab": "W, by 0.11 Å", "adatom's_Bader_charge_e": 0.05, "adatom's_Hirshfeld_moment_muB": 0.01, "cell's_moment_muB": 0.11, "change_in_the_work_function_eV": 0.0, "atoms_around_the_adatom_A": "In 0.00 0.00 0.00; W 0.93 0.84 -2.57; W -0.93 -1.74 -2.08; W -0.88 2.63 -0.73; W -1.85 0.80 -2.46; W 1.81 -1.71 -2.08; W 1.87 2.56 -0.74"}, "saddle along the step's foot": {"energy_over_the_terrace_site_eV": -0.452, "nearest_neighbours_A": "1 W at 2.86, 1 W at 2.87, 1 W at 2.89", "distance_beyond_the_edge's_row_A": 2.78, "height_over_the_edge's_row_A": 0.41, "most_displaced_atom_of_the_slab": "W, by 0.08 Å", "adatom's_Bader_charge_e": 0.13, "adatom's_Hirshfeld_moment_muB": 0.01, "cell's_moment_muB": 0.09, "change_in_the_work_function_eV": -0.01, "adatom's_rough_share_of_the_motion_along_the_path": 0.98, "atoms_around_the_adatom_A": "In 0.00 0.00 0.00; W 0.51 -1.69 -2.25; W 0.57 2.66 -0.90; W -0.41 0.87 -2.73; W -2.15 2.64 -0.91; W -2.21 -1.67 -2.26; W 2.33 0.85 -2.67"}}, "clean_surface": {"work_function_eV": {"r²SCAN+rVV10": 4.75, "PBEsol": 4.71, "RPBE": 4.47}, "largest_Hirshfeld_moment_of_an_atom_muB": {"r²SCAN+rVV10": 0.26, "PBEsol": 0.0, "RPBE": 0.0}}, "free_atom": {"moment_muB": {"r²SCAN+rVV10": 1.0, "PBEsol": 1.0, "RPBE": 1.0}}, "notes_on_the_results": {"doubts": ["The clean slab is magnetic in r²SCAN+rVV10 (up to 0.26 μB on an atom), but not in PBEsol and RPBE. That magnetism may be an error of the functional, which its values then carry."]}, "run_times": ["r²SCAN+rVV10 relaxation of a bulk metal in the DFT code (1 atoms): 9 s on 8 vCPUs (AMD EPYC).", "r²SCAN+rVV10 relaxation of a clean slab (80 atoms): 2,432 s on 16 vCPUs (AMD EPYC).", "search for sites and paths on the learned potential PET-MAD-S v1.6.0 (81 atoms): 202 s on 8 vCPUs (Intel Xeon).", "r²SCAN+rVV10 single points that steer the search in the DFT code, 4 runs (81 atoms): 13 to 19 s each on one H100.", "search for sites and paths on the learned potential PET-MAD-S v1.6.0, corrected to the DFT points so far, 2 runs (81 atoms): 398 to 647 s each on 8 vCPUs (AMD EPYC).", "r²SCAN+rVV10 points that settle a minimum, and its search for lower states, in the DFT code, 3 runs (81 atoms): 101 to 108 s each on one H100.", "r²SCAN+rVV10 points that settle a saddle, and its search for lower states, in the DFT code, 3 runs (81 atoms): 115 to 135 s each on one H100.", "r²SCAN+rVV10 single point of a clean slab, with the search for lower states, in the DFT code (80 atoms): 2,978 s on 16 vCPUs (AMD EPYC).", "r²SCAN+rVV10 states of a free atom in the DFT code (1 atoms): 169 s on 8 vCPUs (AMD EPYC).", "r²SCAN+rVV10 single points for the adatom's vibrations in the DFT code, 6 runs (81 atoms): 45 to 53 s each on one H100.", "PBEsol relaxation of a bulk metal in the DFT code (1 atoms): 8 s on 8 vCPUs (AMD EPYC).", "PBEsol relaxation of a clean slab, 2 runs (80 atoms): 50 to 360 s each on 16 vCPUs (AMD EPYC).", "PBEsol single point of a clean slab, with the search for lower states, in the DFT code (80 atoms): 309 s on 16 vCPUs (AMD EPYC).", "PBEsol states of a free atom in the DFT code (1 atoms): 49 s on 8 vCPUs (AMD EPYC).", "PBEsol points that settle a minimum, and its search for lower states, in the DFT code, 3 runs (81 atoms): 30 s each on one H100.", "PBEsol points that settle a saddle, and its search for lower states, in the DFT code, 3 runs (81 atoms): 29 to 39 s each on one H100.", "RPBE relaxation of a bulk metal in the DFT code (1 atoms): 7 s on 8 vCPUs (AMD EPYC).", "RPBE relaxation of a clean slab, 2 runs (80 atoms): 54 to 325 s each on 16 vCPUs (AMD EPYC).", "RPBE single point of a clean slab, with the search for lower states, in the DFT code (80 atoms): 349 s on 16 vCPUs (AMD EPYC).", "RPBE states of a free atom in the DFT code (1 atoms): 86 s on 8 vCPUs (AMD EPYC).", "RPBE points that settle a minimum, and its search for lower states, in the DFT code, 3 runs (81 atoms): 34 to 38 s each on one H100.", "RPBE points that settle a saddle, and its search for lower states, in the DFT code, 3 runs (81 atoms): 36 to 39 s each on one H100."]}